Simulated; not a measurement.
{"formula": "Li4InAsO6", "space_group": "C2", "property": "point defect", "of": {"defect": "F on O's site", "site": ["O", "4c", 0.218, 0.0094, 0.729]}, "method": {"name": "r²SCAN supercell at one k-point, searched from several starting structures in PBEsol, corrected for its size, and set against HSE06's band edges", "program": "VASP 6.6.1, with our DFT code for the band edges and the permittivity, and pydefect 0.10.1 for the correction"}, "notes": ["The remaining notes are on the crystal's structure and ground state.", "The gap in r²SCAN is typically 20 to 30% too narrow, by our tests."], "caution": "Some of these results are doubtful; see the notes after them.", "structure": {"cell": {"a": 5.172, "b": 9.079, "c": 5.083, "beta": 109.05}, "sites": [["Li", "2a", 0, 0, 0], ["Li", "2a", 0, 0.2927, 0], ["Li", "2a", 0, 0.6666, 0], ["Li", "2b", 0, 0.819, 0.5], ["In", "2b", 0, 0.4836, 0.5], ["As", "2b", 0, 0.152, 0.5], ["O", "4c", 0.218, 0.0094, 0.729], ["O", "4c", 0.2222, 0.1524, 0.2791], ["O", "4c", 0.2166, 0.2977, 0.7289]], "relaxed_in": "r²SCAN", "starting_structure": "a calculated one from the Open Quantum Materials Database"}, "values": {"host_band_gap_eV": 4.89, "stable_charges": [1, -1], "transition_levels": [{"charges": "+1/-1", "above_valence_band_eV": 3.58, "below_conduction_band_eV": 1.31}], "formation_energy_with_fermi_level_at_valence_band_top_eV": {"+1": -2.06, "0": 1.71, "-1": 5.1}, "formation_energy_with_fermi_level_in_mid_gap_eV": 0.39, "growth_for_these_energies": {"favours_the_defect": "most", "chemical_potentials_from_elements_at_0_K_eV": {"F": -4.55, "O": -2.76}, "in_equilibrium_with": ["the phases into which the crystal would decompose, in its place", "solid Li₃AsO₄ from the Materials Project", "solid LiInO₂ from the Materials Project", "solid InAs from the Materials Project", "solid LiF from the Materials Project", "solid In₂O₃ from the Materials Project"]}, "capture_of_a_carrier": {"charge_before": -1, "captures": "hole", "zero_phonon_line_eV": 3.39, "relaxation_energy_eV": 1.51, "mean_phonon_energy_meV": 59, "huang_rhys_factor": 25.6, "classical_barrier_to_nonradiative_capture_eV": 0.59, "emission_peak_if_radiative_eV": 1.88, "emission_width_at_300_K_eV": 0.78}}, "ground_state": {"method": "r²SCAN", "program": "our DFT code", "energy_above_hull_meV_per_atom": 89, "magnetic_order": "none"}, "notes_on_the_results": {"notes": ["Charges from +1 to −1 were calculated, in a supercell of 96 atoms whose images lie 10.2 Å apart. There, at one mean-value k-point, away from Γ, VASP relaxed 13 defect structures with PBEsol, and then, with r²SCAN, the best at each charge that the defect held. A relaxation stops, often at its first step in the second functional, once it is predicted to gain under 4 meV more in the first or 8 meV in the second, and that gain is counted. One that runs out of steps may have up to 50 meV left. The size correction (after Kumagai and Oba) uses a static permittivity of 12.1 to 18.3 by axis. Of three sites it is on the one that is lowest at a charge of +1, by 0.01 and 0.10 eV in PBEsol. Its other charges were started only there, and on another site its levels may differ.", "Aligned by the mean electrostatic potential, HSE06's valence-band top lies 0.82 eV below r²SCAN's, and its conduction-band bottom 0.29 eV above r²SCAN's, whose gap is 3.78 eV with the supercell's settings. Unless it is said below, a deep level stays put while those edges move, so its depth changes by that edge's shift.", "The level (+1/−1) takes more than one electron at once (negative U), and there the charge 0 lies 0.19 eV higher.", "At a charge of +1, it has 4 Li at 2.07 to 2.28 Å, 1 In at 2.24 Å and 1 As at 2.43 Å, where O had 1 As at 1.86 Å, 3 Li at 2.05 to 2.18 Å and 1 In at 2.16 Å, and lies 0.3 Å off the site. At a charge of −1, it has 3 Li at 1.89 to 2.10 Å and 1 In at 2.27 Å, where O had 1 As at 1.86 Å, 3 Li at 2.05 to 2.18 Å and 1 In at 2.16 Å (of which 1 Li is now 2.61 Å away and 1 As is now 2.66 Å away), and lies 0.8 Å off the site.", "These energies put the crystal 89 meV per atom above its competing phases of other formulas, so it is taken as level with them, which narrows the chemical potentials' range or fixes them.", "At a charge of −1 the defect can capture a hole from the valence-band top, which frees 3.39 eV. The atoms then move, by 2.1 amu^½ Å in mass-weighted distance, and give 1.51 eV to phonons, so the emission peaks at 1.88 eV. Of that relaxation, 0.44 eV is the correction for the cell's size, mostly for the ions' polarisation beyond it. The motion and its forces are only those within the cell. By the forces that set off that motion, the phonons' mean energy is 59 meV, and so the Huang–Rhys factor is 26. That makes the band 0.70 eV wide at half its height in the cold, and 0.78 eV at 300 K. The two states' parabolas cross 0.59 eV up, which is the classical barrier to capture without light. Any error in HSE06's gap passes into these energies. This capture is at the level (0/−1), 3.39 eV above the valence-band top and 1.50 eV below the conduction-band bottom. That isn't among the levels above, since the state at a charge of 0 misses being stable by 0.19 eV where it comes nearest. In that state, with one unpaired electron and 90% of the atoms' spin on one As and four O, it has 3 Li at 1.97 to 2.17 Å and 1 In at 2.25 Å, where O had 1 As at 1.86 Å, 3 Li at 2.05 to 2.18 Å and 1 In at 2.16 Å (of which 1 Li is now 2.42 Å away and 1 As is now 2.63 Å away), and lies 0.6 Å off the site. Stiff modes rule the phonons' mean energy, so the Huang–Rhys factor is a lower bound. The hole is taken from its band's edge, though by this method it first traps itself in this crystal, by 0.71 eV, which would lower the zero-phonon line by as much. In our tests in GaN, this method's emission peaks were 0.15 to 0.9 eV too low.", "F₂ and O₂ are taken as no richer than at 1000 K and 1 bar, and all else is at 0 K. With the Fermi level less than 2.06 eV above the valence-band top its energy is below zero, so it would form until it had pushed the Fermi level back. No growth is in equilibrium with so unstable a crystal. Its own atoms' chemical potentials are on average 0.09 eV higher than those that are used, and one element's may be many times that, which would shift the formation energies, but not the levels.", "Only the nearest neighbours are listed, so longer bonds may be left out. HSE06 often makes so wide a gap too narrow, by a few tenths of an eV or, in the widest, by over 2 eV, so levels may lie further from one edge or both than is given, and one just inside the true gap may be missed. The edges' error also passes into the formation energies of charged states, and of those with a shallow or localised carrier."], "on_the_method": {"known_error": "Twenty donors' levels were 0.15 eV from measured ones on average, but the seven deeper than 0.1 eV were 0.4 off and the worst 1.4; formation energies were 0.5 eV off for Schottky and Frenkel pairs, nearly all in halides, and a like calculation of neutral oxygen vacancies was 0.8 eV off."}}, "run_times": {"this_property": ["Our DFT code, r²SCAN single point (12 atoms, 100 k-points): 17 s on 4 vCPUs (Intel Xeon).", "Our DFT code, HSE06 single point with band energies (12 atoms, 48 k-points, bands at 1 k-point): 2.2 min on 16 vCPUs (Intel Xeon).", "Our DFT code, r²SCAN single point with band energies (12 atoms, 192 k-points, bands at 4 k-points): 28 s on 4 vCPUs (Intel Xeon).", "Our DFT code, r²SCAN DFPT Γ-point phonons, permittivity and Born charges with their ground state (12 atoms, 100 k-points, further k-points of its own for the field's response): 37 s on 16 vCPUs (Intel Xeon).", "pydefect, finite-size charge corrections, 13 runs: 1 to 2 s each on 4 vCPUs (AMD EPYC), summing to 25 s.", "Its runs, timed or not, include those on the perfect crystal, and any on an element, but not those behind its hull of competing phases."]}}